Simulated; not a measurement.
{"formula": "La2Y2In3", "space_group": "Cmmm", "property": "Bader charges", "method": {"name": "r²SCAN, with Bader's analysis of the density", "program": "our DFT code", "known_error": "In our tests on over 100 crystals, our DFT code's and VASP's mean charges of an element differed by 0.01 e in the median, and by about 0.3 e at most, in perchlorates, where our DFT code's match a calculation with all the electrons."}, "notes": ["Sites are numbered by element in the order of the structure's list, and are given only where an element's atoms differ by 0.05 e or more.", "A Bader charge is not an oxidation state: in a salt it's usually smaller, and in an alloy it also counts how the atoms share the space.", "Our own script averages the atoms' charges, and gives any maximum of the density on a bond between two like atoms of a non-metal or metalloid to those atoms.", "Electrons between the atoms, as in an electride, count as an atom's unless the density has a maximum there."], "caution": "The crystal's structure or ground state is in some doubt; see the notes after the results.", "structure": {"cell": {"a": 3.55, "b": 33.27, "c": 3.537}, "sites": [["La", "4i", 0, 0.1958, 0], ["Y", "4i", 0, 0.0641, 0], ["In", "2c", 0.5, 0, 0.5], ["In", "4j", 0, 0.3718, 0.5]], "relaxed_in": "r²SCAN", "starting_structure": "a calculated one from the Alexandria database"}, "values": {"mean_charges_e": {"La": 0.6, "Y": 1.38, "In": -1.32}, "charges_of_unlike_sites_e": {"In1": -1.39, "In2": -1.29}, "mean_basin_volumes_Å3": {"La": 34.2, "Y": 18.8, "In": 34.3}}, "ground_state": {"method": "r²SCAN", "program": "our DFT code", "energy_above_hull_meV_per_atom": 126, "magnetic_order": "antiferromagnetic", "kind_of_order_is_decided_in_this_method": false}, "notes_on_the_results": {"notes": ["The remaining notes are on the crystal's structure and ground state.", "The magnetic order is undecided, since the lowest states are too close to rank with confidence. DFT often gives a metal weak moments that the real one lacks, so this one's may not be real."]}, "run_times": {"this_property": ["Our DFT code, r²SCAN single point with Bader charges (14 atoms, 200 k-points, spin-polarised): 3.0 min on 16 vCPUs (Intel Xeon)."]}}